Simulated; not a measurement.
{"step": "Ti(CH3CH(CH3)O)(CH3C(CH3)O)* → Ti(CH3CH(CH3)O)* + CH3C(CH3)O*", "face": "C54-TiSi₂(131)", "about": "Part of a network of reactions for the thermal atomic layer deposition of TiSi2 on itself. The slab was cut from the crystal at rev-vdW-DF2's lattice (a = 4.805, b = 8.267, c = 8.541 Å), and is 7.5 Å thick, with its lowest 50% of atoms held and Si and Ti outermost. In rev-vdW-DF2 its surface energy is 10% above that of the lowest face that was tried, (111), at chemical potentials midway between those of the film's equilibria with its two neighbouring solids. In rev-vdW-DF2's tests of this slab with Cl, CO and an adatom, a finer k-mesh than the energies' moved an energy of adsorption by up to 0.01 eV (0.8%), a wider cell (where the site was the same) by 0.008 eV (0.5%), and more held layers by 0.01 eV (0.7%), where the percentages are of those energies' mean size. By rev-vdW-DF2's static energies this ending would take up more Si even at the film's Si-poor limit, so a lone fragment here binds to a face that would probably be partly covered. The film is taken to be this form of the crystal, though it may grow in another, or be amorphous.", "method": "Plane-wave PAW DFT in our DFT code. rev-vdW-DF2 made the structures and vibrations, from starts that learned potentials proposed, and r²SCAN+rVV10, optB88-vdW and RPBE are single points on those structures. optB88-vdW is close kin to rev-vdW-DF2, so their agreement shows little, and RPBE has no dispersion, so it binds large fragments too weakly. A star marks what is adsorbed. Each fragment is alone in its cell on a clean face, where a film that grows is crowded and rough. Energies are electronic, with no zero-point energy unless they say so. The slab is Ti24Si48, with its lowest 36 atoms held, in a cell of 1.11 nm² by 27.5 Å, with a dipole correction. Its k-mesh is 2×2 shifted for structures and 3×3 shifted for energies, which are extrapolated from a Gaussian smearing of 0.2 eV. Each energy had a search for lower electronic states. rev-vdW-DF2's also tested for a magnet, and the other methods have spin only where it found one. Wavenumbers are with the slab held still, so by the reduced mass the stretch of a bond to one of its atoms is too low, by up to about half where that atom is much the lighter. Reactants and products are each at their lowest found, and apart, from runs that aren't among those timed here. Atoms count as bonded within 1.22 times the sum of their covalent radii plus 0.1 Å, and hollows of different stacking aren't told apart.", "search": "The learned potential PET-MAD began 18 scans and 40 guesses with the bonds half made, and refined the lowest, which it also tried at 24 other places. Another learned potential climbed from 32 copies of the lowest tops. DFT tried 4 of the lowest paths, and a lower one may exist. Moves between sites and conformers are taken to be faster than the step. One calculator jumped between all these structures, which is the likely cause of any warning on its trajectory's energy.", "known_errors": ["Against 15 barriers of small molecules on Ru, Rh, Ir and NiAl, derived from measurements (three are those of functionals that match molecular beams, one of them RPBE), the mean absolute error was 0.41 eV (46% of the mean size) in rev-vdW-DF2, 0.50 (55%) in r²SCAN+rVV10, 0.35 (39%) in optB88-vdW and 0.16 (18%) in RPBE. On average rev-vdW-DF2 put the 7 from the gas 0.56 eV (77%) too low, the 5 splittings on the surface 0.29 eV (31%) too low and the 3 recombinations 0.28 eV (22%) too high. In rev-vdW-DF2, 29 differences between them of over 0.2 eV (0.87 on average) were 58% off, and 86% had the right sign. So rev-vdW-DF2 missed our pass mark (0.2 eV and 25%, with differences under 50% off and 85% right in sign). RPBE met it. Trends between faces are barely tested. No measured case had a halogen, a precursor or a large ligand, or was on Mo or a silicide.", "In all 26 whole reactions that were checked against tabulated enthalpies (of metal halides, carbonyls and RuO₄), all four methods put the way from the gaseous precursor to the film too far uphill, by a mean 1.6 to 1.9 eV a molecule (47% to 57% of the mean size). Their spread doesn't show this error, and how it's shared among the steps is unknown.", "A random 162 steps were searched again on PET-MAD alone, about three times as hard and from another seed. In rev-vdW-DF2 its top was over 0.1 eV lower (about 14% of a typical barrier) in 24, and that much higher in 11. Only 10 of the lower ones were converged saddles that lead to the products, and those were at most 0.5 eV lower.", "As a test of the program alone, VASP made r²SCAN+rVV10 single points on the same structures for 1099 steps of smaller fragments without spin. Its barriers differed from our DFT code's by a mean 0.004 eV (0.6% of their mean size), and by at most 0.03."], "outcome": "The top is a saddle that was converged on DFT's forces, with a negative curvature along its mode. DFT relaxations from its two sides gave the structures before and after it. Those could stop at 0.05 eV/Å, so either may be a shelf and no true minimum.", "top_above_the_reactants_eV": {"rev-vdW-DF2": 1.92, "r²SCAN+rVV10": 2.02, "optB88-vdW": 1.87, "RPBE": 1.78, "range": "0.24 eV, 13% of their mean size (0.15 eV without RPBE)"}, "reaction_energy_eV": {"rev-vdW-DF2": 1.02, "r²SCAN+rVV10": 1.15, "optB88-vdW": 1.05, "RPBE": 1.08, "range": "0.13 eV, 12% of their mean size (0.13 eV without RPBE)", "signs": "agree"}, "rates": {"about": "By transition-state theory, at kT/h over the highest in free energy of the top and the two sides, with no tunnelling, diffusion or count of equivalent paths. Where two fragments meet, a constant is per site, and is to be multiplied by both coverages. The adsorbate's atoms vibrate harmonically on a rigid slab, with imaginary modes and those under 50 cm⁻¹ raised to that, which understates the entropy of what is loosely bound.", "°C": [200, 300, 400], "forward": {"rev-vdW-DF2_zero_point_change_to_the_top_eV": -0.02, "rev-vdW-DF2_prefactor_over_the_top_at_300_°C_per_s": "7.3e+13", "log10_rate_constant_per_s": {"rev-vdW-DF2": [-6.4, -2.8, -0.3], "r²SCAN+rVV10": [-7.6, -3.8, -1.1], "optB88-vdW": [-5.9, -2.4, 0.0], "RPBE": [-5.0, -1.7, 0.7], "range": [2.6, 2.1, 1.8], "range_without_RPBE": [1.7, 1.4, 1.1]}}, "backward": {"rev-vdW-DF2_zero_point_change_to_the_top_eV": -0.03, "rev-vdW-DF2_prefactor_over_the_top_at_300_°C_per_s": "9.1e+13", "log10_rate_constant_per_s": {"rev-vdW-DF2": [4.7, 6.4, 7.6], "r²SCAN+rVV10": [4.9, 6.6, 7.7], "optB88-vdW": [5.4, 7.0, 8.1], "RPBE": [6.7, 8.0, 9.0], "range": [2.0, 1.6, 1.4], "range_without_RPBE": [0.7, 0.6, 0.5]}}}, "in_rev-vdW-DF2": {"apart": {"Ti(CH3CH(CH3)O)(CH3C(CH3)O)*": "Ti to 3 Si and 2 Ti; O to 1 Ti (×2)", "Ti(CH3CH(CH3)O)*": "Ti to 4 Si and 2 Ti; O to 1 Ti", "CH3C(CH3)O*": "C to 1 Si; O to 1 Ti"}, "along_the_path": {"before": {"eV_against_the_top_on_the_structures_mesh": -1.84, "parting_Ti1–O22_Å": 2.01, "bonded": "Ti to 3 Si and 2 Ti; O to 1 Ti (×2)"}, "top": {"eV_against_the_top_on_the_structures_mesh": 0.0, "parting_Ti1–O22_Å": 3.25, "bonded": "Ti to 3 Si and 2 Ti; O to 1 Ti (×2)"}, "after": {"eV_against_the_top_on_the_structures_mesh": -0.12, "parting_Ti1–O22_Å": 3.87, "bonded": "Ti to 4 Si and 3 Ti; O to 1 Ti (×2)"}}, "at_the_top": {"bonds_to_the_slab_Å": {"Ti1–Si(s)": [2.43, 2.45, 2.45], "Ti1–Ti(s)": [2.62, 3.03], "O12–Ti(s)": [2.05], "O22–Ti(s)": [1.99]}, "own_bonds_Å": {"C2–C6": 1.52, "C6–C8": 1.52, "Ti1–O12": 1.96, "C6–O12": 1.44, "C13–C17": 1.49, "C17–C18": 1.49, "C17–O22": 1.26}, "bader_charge_e": 0.29, "bader_charges_e": {"Ti1": 1.19, "C2": 0.01, "C6": 0.49, "C8": 0.02, "O12": -1.18, "C13": 0.01, "C17": 0.8, "C18": -0.01, "O22": -1.21}, "work_function_eV": {"clean": 4.38, "with_it": 3.04}, "d_band_centre_of_the_bonded_atoms_when_clean_eV": 0.95, "largest_move_of_a_slab_atom_Å": 0.6, "wavenumbers_cm-1": "15 38 47 60 64 77 88 109 125 132 138 156 202 208 223 233 257 289 306 406 407 425 432 508 530 793 828 862 901 913 931 935 1030 1034 1094 1119 1151 1230 1308 1317 1325 1333 1347 1363 1396 1397 1415 1420 1424 1428 1438 1449 1486 2876 2886 2909 2915 2922 2932 2959 2991 3003 3011 3014 3033 3047", "structure_Å": "Ti1 0.00 0.00 0.84; C2 -1.52 -3.24 3.32; H3 -1.20 -4.08 2.68; H4 -1.62 -3.60 4.35; H5 -2.51 -2.90 2.97; C6 -0.51 -2.10 3.26; H7 -0.85 -1.27 3.90; C8 0.89 -2.54 3.68; H9 0.88 -2.87 4.73; H10 1.24 -3.36 3.04; H11 1.60 -1.71 3.58; O12 -0.46 -1.57 1.91; C13 3.24 0.83 4.40; H14 2.38 0.85 5.10; H15 4.09 1.27 4.94; H16 3.47 -0.22 4.14; C17 2.93 1.62 3.17; C18 2.74 3.09 3.23; H19 1.75 3.36 2.82; H20 2.84 3.49 4.25; H21 3.47 3.59 2.56; O22 2.83 1.01 2.07; Si(s) 1.47 -1.17 -0.70; Si(s) -1.84 -0.19 -0.76; Si(s) 0.22 2.36 0.21; Ti(s) -0.72 -2.40 0.05; Ti(s) 2.78 0.93 0.08"}}, "doubts": ["Some of these results are doubtful; see the notes after them."], "notes_on_the_results": {"doubts": ["On a rigid slab the saddle has no imaginary mode, so its lowest one is left out of the rates."]}, "run_times": ["a search for a fragment's poses with the learned potential PET-MAD (94 atoms): 1,064 s on 16 vCPUs (AMD EPYC).", "a search for a step's saddles with the learned potential PET-MAD (94 atoms): 2,481 s on 16 vCPUs (Intel Xeon).", "rev-vdW-DF2 search for a saddle and its ends in our DFT code, with the learned potential PET-MAD choosing the steps, 2 runs (94 atoms): 1,594 to 2,019 s each on 16 vCPUs (Intel Xeon).", "rev-vdW-DF2 relaxation of a slab in our DFT code (72 atoms): 31 s on 16 vCPUs (AMD EPYC).", "rev-vdW-DF2 single point on a slab in our DFT code, with a search for lower electronic states, 3 runs (72 to 94 atoms): 82 to 1,055 s each on 16 vCPUs (Intel Xeon).", "r²SCAN+rVV10 single point on a slab in our DFT code, with a search for lower electronic states, 2 runs (72 to 94 atoms): 196 to 293 s each on 16 vCPUs (Intel Xeon).", "optB88-vdW single point on a slab in our DFT code, with a search for lower electronic states, 2 runs (72 to 94 atoms): 39 to 55 s each on 16 vCPUs (AMD EPYC).", "RPBE single point on a slab in our DFT code, with a search for lower electronic states, 2 runs (72 to 94 atoms): 39 to 40 s each on 16 vCPUs (AMD EPYC).", "searches for saddles and their ends with a learned potential, and not DFT (94 atoms): 33 s on one shared H100.", "rev-vdW-DF2 force constants of an adsorbate by finite differences in our DFT code, 4 runs (94 atoms): 391 to 537 s each on 16 vCPUs (AMD EPYC, Intel Xeon)."]}